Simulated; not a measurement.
{"formula": "YbPuO4", "space_group": "R-3m", "property": "band gap", "method": {"name": "HSE06, without phonons or spin–orbit coupling", "program": "dft", "known_error": "We have no test on such magnets, and in our tests on four magnetic dioxides of actinides HSE06 missed the measured gap by 0.3 eV on average."}, "notes": ["The least direct gap is taken within one spin.", "Spin–orbit coupling, which is left out, splits a partly filled f shell, and may change this gap markedly.", "Coordinates of k are in the reciprocal axes of the conventional cell.", "The remaining notes are on the crystal's structure and ground state.", "r²SCAN binds trivalent Yb too weakly, by about 0.6 eV for each Yb atom beyond its usual error, and divalent YbCl₂ by 0.4, in our tests against measurement. It also puts Yb's filled 4f levels too high, which narrows the gap of a compound of divalent Yb or closes it.", "A partly filled 5f shell has several states in r²SCAN, and a calculation can end in one that is up to 0.1 eV per atom above the lowest, with another gap and another ranking of the magnetic orders.", "r²SCAN puts the filled 5f levels of plutonium too high and the empty ones too low, so the real gap may be much wider than r²SCAN's, as it was by 1.5 to 2 eV in our tests of three dioxides.", "r²SCAN can choose the wrong magnetic order, or give one to a crystal that really has none."], "caution": "The crystal's structure or ground state is in some doubt; see the notes after the results.", "values": {"band_gap_eV": 2.56, "gap_type": "indirect", "valence_top_at": "Γ", "conduction_bottom_at": "zone-boundary point k = (0.5, 0, 0.5)", "least_direct_gap_eV": 2.96, "least_direct_gap_at": "zone-boundary point k = (0, 0.5, 1)", "band_gap_with_spin_orbit_eV": null}, "structure": {"cell": {"a": 3.813, "c": 17.588}, "sites": [["Yb", "3a", 0, 0, 0], ["Pu", "3b", 0, 0, 0.5], ["O", "6c", 0, 0, 0.1301], ["O", "6c", 0, 0, 0.3798]], "relaxed_in": "r²SCAN", "starting_structure": "a calculated one from the Alexandria database"}, "ground_state": {"method": "r²SCAN", "program": "dft", "energy_above_hull_meV_per_atom": 0, "band_gap_eV": 0.43, "band_gap_with_spin_orbit_eV": 0.37, "magnetic_order": "ferrimagnetic"}, "notes_on_the_results": {"notes": ["Both edges belong to the majority spin.", "HSE06 with spin–orbit coupling isn't set up here for magnets. The change that the coupling makes in r²SCAN would leave a gap of 2.50 eV, but what it does to this partly filled shell there needn't hold in HSE06.", "The remaining notes are on the crystal's structure and ground state.", "The ground state's moments on plutonium are the spins alone, without the orbital moments that spin–orbit coupling brings. The real moments on plutonium, and their order, may be quite different, or they may vanish."]}, "run_times": {"this_property": ["HSE06 single point with band energies, 3 runs (6 atoms, 108 k-points, spin-polarised): from 38 s (bands at 2 k-points) to 99 s (bands at 1 k-point) on 16 vCPUs (Intel Xeon), summing to 3.3 min.", "PBEsol+U single point, 2 runs (6 atoms, 32 k-points, spin-polarised): 12 to 15 s each on 4 vCPUs (Intel Xeon).", "PBEsol+U search for the lowest filling of the orbitals (6 atoms, 32 k-points, spin-polarised, light settings): 36 s on 4 vCPUs (Intel Xeon).", "Together these used 57 vCPU-minutes."]}}